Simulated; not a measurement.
{"formula": "TiMnFeSb", "space_group": "F-43m", "property": "magnetocrystalline anisotropy and orbital moments", "method": {"name": "r²SCAN with spin–orbit coupling, by second variation with a local stand-in for r²SCAN's exchange–correlation kernel in the spins' response", "program": "dft", "known_error": "We haven't tested its orbital moments against measurements."}, "notes": ["Orbital moments are means over a site's atoms, within atomic spheres, in second variation, and positive where parallel to the atom's spin.", "The finest k-mesh has 729 points, with 47 empty bands and a smearing of 0.1 eV.", "The remaining notes are on the crystal's structure and ground state.", "r²SCAN puts the magnetic metals Cr, Fe and Co too low in energy beside many of their compounds, so one that has been made can seem unstable, most of all where that element is among its competing phases.", "r²SCAN can give a metal moments that are too large, or that the real one lacks, and can choose the wrong order."], "structure": {"cell": {"a": 6.253}, "sites": [["Ti", "4a", 0, 0, 0], ["Mn", "4c", 0.25, 0.25, 0.25], ["Fe", "4d", 0.75, 0.75, 0.75], ["Sb", "4b", 0.5, 0.5, 0.5]], "relaxed_in": "r²SCAN", "starting_structure": "a calculated one from the Open Quantum Materials Database"}, "values": {"anisotropy_constant_MJ_per_m3": null, "spin_magnetisation_T": 0.82, "orbital_moments_μB": {"spins along a": {"Ti": -0.012, "Mn": 0.031, "Fe": 0.058, "Sb": -0.004}}}, "ground_state": {"method": "r²SCAN", "program": "dft", "energy_above_hull_meV_per_atom": 170, "magnetic_order": "ferrimagnetic"}, "notes_on_the_results": {"notes": ["Spin–orbit coupling is added to the collinear state by second variation. In r²SCAN the spin moments within atomic spheres are Ti −1.09, Mn 3.28, Fe 2.54 μB.", "The crystal and its order are cubic, so to second order in the coupling no direction is favoured. The fourth-order constant that is left isn't calculated. In a metal it is usually some hundredths of a MJ/m³, but can be much more where an atom has a large orbital moment."]}, "run_times": {"this_property": ["r²SCAN single point with force-theorem magnetic anisotropy (4 atoms, 9×9×9 k-mesh, spin-polarised): 30 s on 4 vCPUs (AMD EPYC)."]}}